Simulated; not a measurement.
{"formula": "Eu2Si2O7", "space_group": "P2_1/c", "property": "electric field gradients and quadrupole couplings", "method": {"name": "r²SCAN", "program": "dft", "known_error": "In our tests on 74 crystals, none a known magnet or with a U, 83 quadrupole couplings lay typically 10% from the measured ones, but small ones can be far off, and in four salts with nearly degenerate d orbitals Fe's Mössbauer splittings were mostly 1.6 to 3 times too large."}, "notes": ["The gradients are for atoms at rest. Vzz is the tensor's principal value of largest size. A coupling is the size of eQVzz/h, for the isotope's tabulated quadrupole moment Q (Stone, IAEA, INDC(NDS)-0833, 2021). A site's number counts its element's sites in the structure's order.", "Spin–orbit coupling is left out, which can move the gradients at and beside Eu. In our tests it moved some heavy elements' by next to nothing, and Bi's in Bi₂Se₃ by over half.", "The gradients are those of the magnetic state, whose order, uneven filling of the orbitals or slight distortion can give a site a gradient or an asymmetry that the structure's symmetry forbids. Where it makes a site's atoms differ, the largest is given. An NQR line leaves out the hyperfine field of that order, which would split it.", "The remaining notes are on the crystal's structure and ground state.", "The measured crystal that matches it was made under high pressure, and may be only metastable at normal pressure.", "A real form can lie above another if it is made at high pressure or temperature. DFT can also misrank two forms, as r²SCAN puts rutile above anatase, and hcp Co above bcc.", "r²SCAN puts Eu's filled 4f levels too high, which narrows the gap of a compound of divalent Eu or closes it, and its volume can be 5% too small. It also binds trivalent Eu too weakly, by about 0.6 eV for each Eu atom beyond its usual error, in our test against measurement.", "Beside the open 4f shell of trivalent Ce, Eu or Yb, the gap in r²SCAN usually opens at the 4f levels, and was 4 to 8 times too narrow in our tests on five oxides.", "r²SCAN can choose the wrong magnetic order, or give one to a crystal that really has none."], "caution": "Some of these results are doubtful; see the notes after them.", "values": {"sites": {"Eu1": {"Vzz_1e21_V_per_m2": null}, "Eu2": {"Vzz_1e21_V_per_m2": null}, "Si1": {"Vzz_1e21_V_per_m2": 2.45, "asymmetry": 0.86}, "Si2": {"Vzz_1e21_V_per_m2": -1.98, "asymmetry": 0.8}, "O1": {"Vzz_1e21_V_per_m2": 3.33, "asymmetry": 0.25, "Vzz_axis": "towards a neighbouring Si", "isotope": "17O", "quadrupole_coupling_size_MHz": 2.06, "highest_NQR_line_MHz": 0.61}, "O2": {"Vzz_1e21_V_per_m2": -4.88, "asymmetry": 0.87, "Vzz_axis": "at 86° to its shortest bond (to Si)", "isotope": "17O", "quadrupole_coupling_size_MHz": 3.02, "highest_NQR_line_MHz": 0.817}, "O3": {"Vzz_1e21_V_per_m2": 3.31, "asymmetry": 0.12, "Vzz_axis": "towards a neighbouring Si", "isotope": "17O", "quadrupole_coupling_size_MHz": 2.05, "highest_NQR_line_MHz": 0.613}, "O4": {"Vzz_1e21_V_per_m2": -4.18, "asymmetry": 0.75, "Vzz_axis": "at 87° to its shortest bond (to Si)", "isotope": "17O", "quadrupole_coupling_size_MHz": 2.59, "highest_NQR_line_MHz": 0.713}, "O5": {"Vzz_1e21_V_per_m2": 3.1, "asymmetry": 0.68, "Vzz_axis": "towards a neighbouring Si", "isotope": "17O", "quadrupole_coupling_size_MHz": 1.92, "highest_NQR_line_MHz": 0.534}, "O6": {"Vzz_1e21_V_per_m2": 3.89, "asymmetry": 0.36, "Vzz_axis": "towards a neighbouring Si", "isotope": "17O", "quadrupole_coupling_size_MHz": 2.41, "highest_NQR_line_MHz": 0.705}, "O7": {"Vzz_1e21_V_per_m2": 6.67, "asymmetry": 0.85, "Vzz_axis": "at 26° to its shortest bond (to Si)", "isotope": "17O", "quadrupole_coupling_size_MHz": 4.13, "highest_NQR_line_MHz": 1.12}}}, "structure": {"cell": {"a": 6.585, "b": 6.697, "c": 12.731, "beta": 108.81}, "sites": [["Eu", "4e", 0.0294, 0.106, 0.3624], ["Eu", "4e", 0.3539, 0.175, 0.156], ["Si", "4e", 0.2066, 0.5776, 0.3922], ["Si", "4e", 0.3989, 0.6719, 0.0865], ["O", "4e", 0.0009, 0.7225, 0.3346], ["O", "4e", 0.1578, 0.1069, 0.961], ["O", "4e", 0.2247, 0.0109, 0.5511], ["O", "4e", 0.2956, 0.5095, 0.293], ["O", "4e", 0.3027, 0.6751, 0.6571], ["O", "4e", 0.3705, 0.0853, 0.3417], ["O", "4e", 0.405, 0.7156, 0.4725]], "relaxed_in": "r²SCAN", "starting_structure": "a measured one from the Crystallography Open Database"}, "ground_state": {"method": "r²SCAN", "program": "dft", "energy_above_hull_meV_per_atom": 17, "magnetic_order": "ferromagnetic"}, "notes_on_the_results": {"notes": ["In 10²¹ V/m², Vzz comes out as −14.7 (asymmetry 0.69) at Eu1 and −14.6 (asymmetry 0.71) at Eu2. That isn't given as a value, since the f shell isn't half full, and this calculation can't be relied on for which of its orbitals are filled.", "By Löwdin's projections, O2's p orbital along the axis of Vzz holds 1.76 electrons, and the two across it 1.65 each on average; O4's p orbital along the axis of Vzz holds 1.75 electrons, and the two across it 1.66 each on average; O7's p orbital along the axis of Vzz holds 1.60 electrons, and the two across it 1.77 each on average. These counts move charge from anions to cations, so they compare only between sites with like neighbours, and to about 0.03 electron. In our tests an imbalance of under 0.2 electron followed the gradient poorly.", "Where the asymmetry is near 1, Vzz's sign and axis say little.", "The remaining notes are on the crystal's structure and ground state.", "Another structure of this formula, one from the Materials Project in space group Pnma, lies 9 meV per atom below the crystal.", "Its Eu has a moment of about 6 μB, which marks it as trivalent, or nearly so. The real trivalent ion has no moment in its ground state, since its orbital moment, which is left out here, cancels its spin. r²SCAN also puts its one empty majority-spin 4f level at or just above the Fermi level, which closes any real gap or makes it far too narrow."]}, "run_times": {"this_property": ["r²SCAN single point with electric field gradients (44 atoms, 72 k-points, spin-polarised): 2.2 min on 16 vCPUs (AMD EPYC).", "r²SCAN single point (44 atoms, 72 k-points, spin-polarised): 2.7 min on 16 vCPUs (AMD EPYC).", "Together these used 78 vCPU-minutes."]}}